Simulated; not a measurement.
{"formula": "Ba2CeThO6", "space_group": "P2_1/c", "property": "spin–orbit splittings at the band edges", "method": {"name": "r²SCAN with spin–orbit coupling", "program": "dft", "known_error": "In our tests on 11 semiconductors with no atom heavier than tellurium, r²SCAN's split-off energies were typically 5% under the measured ones (in Carrier and Wei, arXiv:cond-mat/0403409), while its gaps are usually too narrow, and its spin splittings have had only one test against measurement (Sakano et al., arXiv:1205.3005)."}, "notes": ["The bands, and so the gap, were made self-consistent with spin–orbit coupling, with no atom moved.", "The crystal has an inversion, which with time reversal keeps every level twofold, so no band's spins are split.", "Coordinates of k are in the reciprocal axes of the conventional cell.", "The remaining notes are on the crystal's structure and ground state.", "The gap in r²SCAN is typically 20 to 30% too narrow, by our tests.", "With spin–orbit coupling a gap in r²SCAN is usually too narrow, so it needn't be nearer the real one than the gap without."], "values": {"r²SCAN_gap_without_the_coupling_eV": 2.4, "r²SCAN_gap_with_the_coupling_eV": 2.05, "valence_top_at": "Γ", "conduction_bottom_at": "zone-boundary point k = (0.5, 0, 0)", "valence_spin_splitting_meV": 0, "valence_spin_splitting_coefficient_α_eV_Å": 0, "conduction_spin_splitting_meV": 0, "conduction_spin_splitting_coefficient_α_eV_Å": 0}, "structure": {"cell": {"a": 6.3, "b": 6.319, "c": 10.894, "beta": 125.22}, "sites": [["Ba", "4e", 0.2413, 0.0275, 0.7498], ["Ce", "2a", 0, 0, 0], ["Th", "2d", 0.5, 0, 0.5], ["O", "4e", 0.1664, 0.2183, 0.4533], ["O", "4e", 0.2341, 0.7131, 0.4535], ["O", "4e", 0.3332, 0.0233, 0.2469]], "relaxed_in": "r²SCAN", "starting_structure": "a calculated one from the Alexandria database"}, "ground_state": {"method": "r²SCAN", "program": "dft", "energy_above_hull_meV_per_atom": 8, "magnetic_order": "none"}, "notes_on_the_results": {"notes": ["Without the coupling, neither edge is a threefold level that lies clear of the other bands, so no split-off energy is given."]}, "run_times": {"this_property": ["r²SCAN+SOC single point with band energies (20 atoms, 36 k-points, with a search for the band edges over many further k-points): 36 s on 16 vCPUs (Intel Xeon)."]}}